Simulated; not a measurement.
{"formula": "CoFeSe4", "space_group": "P2_1/c", "property": "magnetic ground state among collinear orders", "method": {"name": "r²SCAN", "program": "dft", "known_error": "On metals of V to Ni other than oxides and halides in our tests, it told rightly whether a magnet has a net moment or is an antiferromagnet in 82 of 96, made strong magnets' net moments 14% too large on average, and gave moments to 13 of 22 that have no magnetic order. Its competing phases and elements may have used any of our builds. Put on one zero, their energies agreed within 0.13 meV per atom in nine of ten, but about one magnetic run in fifty ended in another state."}, "notes": ["The moments are spins alone, and a site's is that within a sphere whose radius is about 0.4 of its atom's shortest bond.", "The polarisation is averaged over about 0.1 eV.", "Moments that are too large can reverse the polarisation's sign, as they do in iron.", "In our tests r²SCAN made most magnetic metals' net moments too large, a few by over half. A weak moment can be several times too large, and even a large one may not be real.", "Without a U, r²SCAN can turn an insulating sulfide or selenide with moments into a metal, as r²SCAN did GaV₄S₈ in our tests, though most such metals had no gap in HSE06 either."], "caution": "Some of these results are doubtful; see the notes after them.", "structure": {"cell": {"a": 5.818, "b": 5.845, "c": 5.837, "beta": 90.02}, "sites": [["Co", "2a", 0, 0, 0], ["Fe", "2d", 0.5, 0, 0.5], ["Se", "4e", 0.1251, 0.118, 0.3835], ["Se", "4e", 0.3831, 0.624, 0.376]], "relaxed_in": "r²SCAN", "starting_structure": "a calculated one from the Alexandria database"}, "values": {"magnetic_order": "ferromagnetic", "kind_of_order_is_decided_in_this_method": true, "net_moment_μB_per_formula_unit": 1.0, "magnetisation_T": 0.12, "site_moments_μB": {"Co": 1.18, "Fe": -0.11}, "spin_polarisation_at_fermi_level_percent": 96, "list_of_orders": [{"order": "parallel spins", "energy_meV_per_magnetic_atom": 0}, {"order": "spins opposed in none of the Co–Co pairs at 4.13 Å, half at 5.82 Å and none at 5.84 Å", "energy_meV_per_magnetic_atom": 11.6}, {"order": "spins opposed in none of the Co–Co pairs at 4.13 Å, all at 5.82 Å and none at 5.84 Å", "energy_meV_per_magnetic_atom": 23}, {"order": "spins opposed in half of the Co–Co pairs at 4.13 Å, none at 5.82 Å and half at 5.84 Å", "energy_meV_per_magnetic_atom": 53}, {"order": "spins opposed in all of the Co–Co pairs at 4.13 Å, all at 5.82 Å and none at 5.84 Å", "energy_meV_per_magnetic_atom": 107}]}, "ground_state": {"method": "r²SCAN", "program": "dft", "energy_above_hull_meV_per_atom": 44}, "notes_on_the_results": {"notes": ["By their coarse meshes of k-points, the list's energies can be several meV off.", "This is the lowest state found from 17 collinear starts. The list's distances and energies, per Co, are from rougher runs with fewer k-points, on the structure relaxed from parallel spins. With the two compared states relaxed and with the full k-points, the best other state of short period (spins opposed in none of the pairs at 4.13 Å, all at 5.82 Å and none at 5.84 Å) lies 23 meV per Co higher. An order that turns over less often, as with two layers up and two down, or unevenly, as with one spin in four, lies closer to parallel spins, at +11.9 meV per Co with the full k-points, but isn't counted as the best other state. The list leaves out further states, from +61 up.", "It isn't a half-metal: the minority spin has a gap of 0.73 eV, but the Fermi level lies 0.11 eV above it."]}}